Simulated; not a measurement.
{"formula": "Bi4(P2Se6)3", "space_group": "P-1", "property": "point defect", "of": {"defect": "Se vacancy", "site": ["Se", "2i", 0.1725, 0.7771, 0.3009]}, "method": {"name": "DD-RSH-CAM supercell at one k-point, with the atoms held where r²SCAN+rVV10 left them after a search in PBEsol, and corrected for its size", "program": "VASP 6.6.1, with our DFT code for the band gap and the permittivities, and pydefect 0.10.1 for the correction", "known_error": "Seven anion vacancies' levels were 0.2 eV from measured ones on average."}, "notes": ["The remaining notes are on the crystal's structure and ground state.", "Without spin–orbit coupling, the gap in r²SCAN+rVV10 of a compound of Pb, Bi or Po can be far wider than the real one, as it is in PbTe and Bi₂Te₃.", "With spin–orbit coupling a gap in r²SCAN+rVV10 is usually too narrow, so it needn't be nearer the real one than the gap without."], "caution": "Some of these results are doubtful; see the notes after them.", "values": {"host_band_gap_eV": 2.15, "stable_charges": [0], "further_charges_may_be_stable": true, "transition_levels": []}, "structure": {"cell": {"a": 6.796, "b": 12.261, "c": 17.899, "alpha": 93.81, "beta": 90.43, "gamma": 91.58}, "sites": [["Bi", "2i", 0.0211, 0.1001, 0.1128], ["Bi", "2i", 0.0664, 0.4673, 0.8108], ["Bi", "2i", 0.4317, 0.9721, 0.3103], ["Bi", "2i", 0.4704, 0.6053, 0.6158], ["P", "2i", 0.0525, 0.1647, 0.7716], ["P", "2i", 0.0611, 0.4894, 0.4423], ["P", "2i", 0.0732, 0.8248, 0.113], ["P", "2i", 0.4278, 0.4131, 0.1512], ["P", "2i", 0.4308, 0.0792, 0.4872], ["P", "2i", 0.4523, 0.7468, 0.8197], ["Se", "2i", 0.1168, 0.9888, 0.7494], ["Se", "2i", 0.1203, 0.3179, 0.4193], ["Se", "2i", 0.1432, 0.6553, 0.0835], ["Se", "2i", 0.155, 0.3782, 0.0861], ["Se", "2i", 0.1593, 0.4362, 0.6271], ["Se", "2i", 0.1725, 0.7771, 0.3009], ["Se", "2i", 0.1651, 0.0294, 0.4216], ["Se", "2i", 0.1677, 0.1043, 0.9519], ["Se", "2i", 0.1986, 0.7008, 0.7463], ["Se", "2i", 0.3009, 0.1887, 0.244], ["Se", "2i", 0.3144, 0.2706, 0.779], ["Se", "2i", 0.3273, 0.9396, 0.114], ["Se", "2i", 0.3344, 0.5949, 0.446], ["Se", "2i", 0.3514, 0.8501, 0.5869], ["Se", "2i", 0.3552, 0.5102, 0.9203], ["Se", "2i", 0.3643, 0.1668, 0.5938], ["Se", "2i", 0.3753, 0.5095, 0.258], ["Se", "2i", 0.3886, 0.8322, 0.9267]], "relaxed_in": "r²SCAN+rVV10", "starting_structure": "a measured one from the Crystallography Open Database"}, "ground_state": {"method": "r²SCAN+rVV10", "program": "our DFT code", "energy_above_hull_meV_per_atom": 0, "magnetic_order": "none"}, "notes_on_the_results": {"notes": ["Charges from +2 to −2 were calculated, in a supercell of 112 atoms whose images lie 13.6 Å apart. There, at one mean-value k-point, away from Γ, VASP relaxed nine defect structures with PBEsol, and then, with r²SCAN+rVV10, the best at each charge that the defect held. A relaxation stops, often at its first step in the second functional, once it is predicted to gain under 4 meV more in the first or 8 meV in the second, and that gain is counted. One that runs out of steps may have up to 50 meV left. The size correction (after Kumagai and Oba) uses a static permittivity of 22 to 40 by axis. Of three sites it is on the one that is lowest at a charge of 0, by 0.06 and 0.14 eV in PBEsol. Its other charges were started only there, and on another site its levels may differ. Of the 18 sites that Se has, only three were calculated.", "VASP then ran DD-RSH-CAM on one of the defect's structures and on the perfect cell, with the atoms held. Those are the states that were stable in r²SCAN or might become so, and the hybrid hasn't tested any other charge. The valence-band top is the perfect cell's highest level, moved by r²SCAN's step from its k-point to the true top, and the gap of 2.2 eV is DD-RSH-CAM's by our DFT code. These values leave out spin–orbit coupling, which narrows the ground state's gap by 0.39 eV. DD-RSH-CAM's share of exact exchange falls from 100% at short range to 11% at long range, which is the inverse of the crystal's electronic permittivity, and is half way between at 0.4 Å.", "The defect seems to be neutral at every Fermi level, with no level found in the gap. No positive state was found to be stable in the gap. No negative state was found to be stable in the gap.", "Counting from the valence-band top, the study from r²SCAN+rVV10's energies, in HSE06's gap of 2.0 eV, has no level in the gap.", "At a charge of 0, its nearest P (at first 2.16 Å away) moves about 0.35 Å inwards.", "The study in r²SCAN has these doubts, which the hybrid hasn't tested. A separate search, for the crystal's doping limits, found this defect lower, with a formation energy at the valence-band top of −0.22 eV at a charge of +2, 2.25 eV at −1 and 4.04 eV at −2, though perhaps on another site. So a stable charge or a level may be missing or wrong here.", "Another form of this crystal is 1 meV per atom lower, so this one may be unstable to a distortion that this supercell can't hold.", "The remaining notes are on the crystal's structure and ground state.", "The ground state's band edges weren't searched for again with spin–orbit coupling, so its gap with that may be too wide."]}, "run_times": {"this_property": ["Our DFT code, r²SCAN DFPT permittivity and Born charges with their ground state (56 atoms, 12 k-points, further k-points of its own for the field's response): 14 s on one H100 GPU.", "Our DFT code, RPA@r²SCAN dielectric matrix at one q-point with its ground state (56 atoms, 2 k-points, 6,206 empty bands, 100 eV screening cutoff): 75 min on 16 vCPUs (AMD EPYC).", "Our DFT code, DD-RSH-CAM single point (56 atoms, 4 k-points): 9.8 min on 32 vCPUs (AMD EPYC).", "Our DFT code, DD-RSH-CAM's screened stand-in single point with band energies (56 atoms, 4 k-points, bands at 3 k-points): 1.8 h on 32 vCPUs (Intel Xeon).", "Our DFT code, r²SCAN single point, 2 runs (56 atoms): 22 s (6 k-points) and 65 s (30 k-points) on 16 vCPUs (AMD EPYC).", "Our DFT code, r²SCAN single point with band energies, 4 runs (56 atoms): from 45 s (18 k-points, bands at 4 k-points) to 2.5 min (6 k-points, bands at 70 k-points) on 16 vCPUs (AMD EPYC), summing to 6.3 min.", "Our DFT code, HSE06 single point with band energies (56 atoms, 4 k-points, bands at 3 k-points): 31 min on 32 vCPUs (AMD EPYC).", "Our DFT code, r²SCAN DFPT Γ-point phonons, permittivity and Born charges with their ground state (56 atoms, 12 k-points, further k-points of its own for the field's response): 33 min on 16 vCPUs (AMD EPYC).", "pydefect, finite-size charge corrections, 7 runs: 2 to 4 s each on 4 vCPUs (AMD EPYC), summing to 17 s.", "Its runs, timed or not, include those on the perfect crystal, and the semilocal search for the defect's structures."]}}